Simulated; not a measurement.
{"step": "Hf(NH)Cl3* + H* → Hf(NH)Cl2* + HCl*", "face": "HfN(100)", "about": "Part of a network of reactions for the thermal atomic layer deposition of HfN on itself. The slab was cut from the crystal at rev-vdW-DF2's lattice (a = 4.529 Å), and is 6.9 Å thick, with its lowest 50% of atoms held and Hf and N outermost. In rev-vdW-DF2 it had the lowest surface energy of 6 endings with the film's own formula, of 6 low-index faces that aren't polar, each in its smallest cell. In rev-vdW-DF2's tests of this slab with Cl, CO and an adatom, a finer k-mesh than the energies' moved an energy of adsorption by up to 0.02 eV (1.1%), a wider cell (where the site was the same) by 0.01 eV (0.6%), and more held layers by 0.07 eV (3.0%), where the percentages are of those energies' mean size. Its low work function can bring the program's warning of density in the vacuum, but 7.5 Å more vacuum moved the energies of NH₃, NH₂ and Br by at most 0.001 eV (0.1% of their binding). Vibrations are taken on a rigid slab, so by the reduced mass the stretch of a bond to one of its N, other than H's, can be a quarter or more too low.", "method": "Plane-wave PAW DFT in our DFT code. rev-vdW-DF2 made the structures and vibrations, from starts that learned potentials proposed, and r²SCAN+rVV10, optB88-vdW and RPBE are single points on those structures. optB88-vdW is close kin to rev-vdW-DF2, so their agreement shows little, and RPBE has no dispersion, so it binds large fragments too weakly. A star marks what is adsorbed. Each fragment is alone in its cell on a clean face, where a film that grows is crowded and rough. Energies are electronic, with no zero-point energy unless they say so. The slab is Hf40N40, with its lowest 40 atoms held, in a cell of 1.03 nm² by 22.5 Å, with a dipole correction. Its k-mesh is 2×2 shifted for structures and 3×3 for energies, which are extrapolated from a Gaussian smearing of 0.2 eV. Each energy had a search for lower electronic states. rev-vdW-DF2's also tested for a magnet, and the other methods have spin only where it found one. Wavenumbers are with the slab held still, so by the reduced mass the stretch of a bond to one of its atoms is too low, by up to about half where that atom is much the lighter. Reactants and products are each at their lowest found, and apart, from runs that aren't among those timed here. Atoms count as bonded within 1.22 times the sum of their covalent radii plus 0.1 Å, and hollows of different stacking aren't told apart.", "search": "The learned potential PET-MAD began 36 scans and 80 guesses with the bonds half made, and refined the lowest, which it also tried at 24 other places. Another learned potential climbed from 32 copies of the lowest tops. DFT tried 1 of the lowest paths, and a lower one may exist. Moves between sites and conformers are taken to be faster than the step. One calculator jumped between all these structures, which is the likely cause of any warning on its trajectory's energy.", "known_errors": ["Against 15 barriers of small molecules on Ru, Rh, Ir and NiAl, derived from measurements (three are those of functionals that match molecular beams, one of them RPBE), the mean absolute error was 0.41 eV (46% of the mean size) in rev-vdW-DF2, 0.50 (55%) in r²SCAN+rVV10, 0.35 (39%) in optB88-vdW and 0.16 (18%) in RPBE. On average rev-vdW-DF2 put the 7 from the gas 0.56 eV (77%) too low, the 5 splittings on the surface 0.29 eV (31%) too low and the 3 recombinations 0.28 eV (22%) too high. In rev-vdW-DF2, 29 differences between them of over 0.2 eV (0.87 on average) were 58% off, and 86% had the right sign. So rev-vdW-DF2 missed our pass mark (0.2 eV and 25%, with differences under 50% off and 85% right in sign). RPBE met it. Trends between faces are barely tested. No measured case had a halogen, a precursor or a large ligand, or was on Mo or a silicide.", "In all 26 whole reactions that were checked against tabulated enthalpies (of metal halides, carbonyls and RuO₄), all four methods put the way from the gaseous precursor to the film too far uphill, by a mean 1.6 to 1.9 eV a molecule (47% to 57% of the mean size). Their spread doesn't show this error, and how it's shared among the steps is unknown.", "A random 162 steps were searched again on PET-MAD alone, about three times as hard and from another seed. In rev-vdW-DF2 its top was over 0.1 eV lower (about 14% of a typical barrier) in 24, and that much higher in 11. Only 10 of the lower ones were converged saddles that lead to the products, and those were at most 0.5 eV lower.", "As a test of the program alone, VASP made r²SCAN+rVV10 single points on the same structures for 1099 steps of smaller fragments without spin. Its barriers differed from our DFT code's by a mean 0.004 eV (0.6% of their mean size), and by at most 0.03."], "outcome": "On the lowest proposed path DFT couldn't converge this step's saddle, so the barrier is only an estimate, which may be too high or too low. The top is no stationary point: DFT relaxed it with its reacting coordinates held where PET-MAD's path was highest, and with springs on any other bond within the adsorbate that was about to part. ", "in_rev-vdW-DF2": {"apart": {"Hf(NH)Cl3*": "Hf to 4 Hf and 1 N; Cl to 1 Hf (×3); N to 1 Hf", "H*": "H to 1 Hf", "Hf(NH)Cl2*": "Hf to 4 Hf and 1 N; Cl to 1 Hf (×2); N to 1 Hf"}, "at_the_top": {"bonds_to_the_slab_Å": {"Hf1–N(s)": [2.11], "Hf1–Hf(s)": [3.07, 3.21, 3.25, 3.32], "Cl2–Hf(s)": [2.8], "Cl3–Hf(s)": [2.71], "Cl4–Hf(s)": [2.72], "N5–Hf(s)": [2.1]}, "own_bonds_Å": {"Hf1–Cl3": 2.49, "Hf1–Cl4": 2.47, "Hf1–N5": 1.97, "N5–H6": 1.02, "Cl2–H7": 1.34}, "bader_charge_e": -0.77, "bader_charges_e": {"Hf1": 1.85, "Cl2": -0.42, "Cl3": -0.73, "Cl4": -0.73, "N5": -1.42, "H6": 0.36, "H7": 0.32}, "work_function_eV": {"clean": 2.87, "with_it": 3.17}, "d_band_centre_of_the_bonded_atoms_when_clean_eV": 1.44, "largest_move_of_a_slab_atom_Å": 0.21, "wavenumbers_cm-1": "337i 53 63 72 79 88 107 139 141 147 164 191 269 279 298 379 458 559 621 2128 3421", "structure_Å": "Hf1 0.00 0.00 2.17; Cl2 -4.05 -2.60 2.61; Cl3 -2.30 0.82 2.66; Cl4 1.99 -1.38 2.65; N5 0.88 1.77 2.14; H6 1.16 2.34 2.94; H7 -3.33 -1.77 1.83; Hf(s) -2.17 0.95 -0.04; Hf(s) 0.97 2.00 0.06; Hf(s) 2.00 -1.15 -0.06; Hf(s) -1.10 -2.18 -0.08; N(s) -0.07 -0.06 0.07; Hf(s) -4.16 -3.15 -0.13"}}, "notes": ["HCl* has no energy, as it relaxed to Cl* + H*."], "doubts": ["Some of these results are doubtful; see the notes after them."], "notes_on_the_results": {"doubts": ["No minimum was found for HCl on this face, so the barrier leaves out the products. With HCl as a gas they lie 3.63 eV above the reactants in rev-vdW-DF2, and 0.55 eV above this top, so freeing it takes at least that much more."]}, "run_times": ["a search for a fragment's poses with the learned potential PET-MAD (86 atoms): 547 s on 16 vCPUs (AMD EPYC).", "a search for a step's saddles with the learned potential PET-MAD (87 atoms): 2,480 s on 16 vCPUs (Intel Xeon).", "rev-vdW-DF2 search for a saddle and its ends in our DFT code, with the learned potential PET-MAD choosing the steps, 2 runs (87 atoms): 1,774 to 4,696 s each on 16 vCPUs (AMD EPYC, Intel Xeon).", "rev-vdW-DF2 relaxation of a slab in our DFT code (80 atoms): 41 s on 16 vCPUs (AMD EPYC).", "rev-vdW-DF2 single point on a slab in our DFT code, with a search for lower electronic states, 3 runs (80 to 87 atoms): 29 to 1,750 s each on 16 vCPUs (AMD EPYC, Intel Xeon).", "r²SCAN+rVV10 single point on a slab in our DFT code, with a search for lower electronic states, 2 runs (80 to 87 atoms): 389 to 399 s each on 16 vCPUs (Intel Xeon).", "optB88-vdW single point on a slab in our DFT code, with a search for lower electronic states, 2 runs (80 to 87 atoms): 68 to 164 s each on 16 vCPUs (AMD EPYC, Intel Xeon).", "RPBE single point on a slab in our DFT code, with a search for lower electronic states, 2 runs (80 to 87 atoms): 51 to 93 s each on 16 vCPUs (AMD EPYC, Intel Xeon).", "searches for saddles and their ends with a learned potential, and not DFT (87 atoms): 10 s on one shared H100.", "rev-vdW-DF2 force constants of an adsorbate by finite differences in our DFT code, 2 runs (87 atoms): 434 to 651 s each on 16 vCPUs (AMD EPYC, Intel Xeon)."]}